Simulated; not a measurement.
{"series": "Binding of C₃H₄N₂, to give Ag(I) with n × imidazole, at a net charge of +1", "what_changes": "the number of ligands, n", "about": "These values are gathered from the members' own records, and the series may have further members that aren't given here. A pair of members is compared in the methods that have both. The methods disagree on it if two put it in opposite orders, each by more than any stated margin, and it's otherwise too close to tell if one is within that margin. Signs are counted likewise. A percentage is null where the mean size is within the margin. Agreement between methods doesn't show that they're right.", "quantities": [{"quantity": "log₁₀ K of binding, with 12 outer waters", "methods_and_checks": ["Single points in def2-TZVPD and SMD water, with any CCSD(T) in a local approximation (DLPNO) and near its basis limit, on B3LYP-D4's structures and vibrations of the lowest forms that a learned potential proposed, at 25 °C. Any CCSD(T) has ωB97M-V's outer waters. All methods share their arrangements, which scatter by about 6 kJ/mol a solute, so small differences between members may be chance. Against 553 binding constants that were measured, or follow from measured constants, ωB97M-V's values with 12 outer waters were 2.5 powers of ten off on average (50% of their mean size), with a mean error of +1.8. The other methods' average misses were: PBE0-D3(BJ) 3.3, r²SCAN-D4 2.9, CCSD(T) 2.5 (on 131). Between like-charged cases that differ only in the ion or the ligand, the 2741 changes were off by 67% of their measured mean size, and 92% of the 1754 of a power of ten or more had the right sign. Within one oxidation state, the 2708 changes were off by 67% of their measured mean size, and 92% of the 1736 of a power of ten or more had the right sign. The check of ωB97M-V, whose marks were 2 powers of ten, 50% and 85%, was missed."], "members": [{"member": "n = 1", "note": "[Ag(H₂O)₄]⁺ + C₃H₄N₂ ⇌ [Ag(C₃H₄N₂)(H₂O)₂]⁺ + 2 H₂O. Its record lists a doubt.", "ωB97M-V": 1.7, "PBE0-D3(BJ)": 3.4, "r²SCAN-D4": 3.2}, {"member": "n = 2", "note": "[Ag(C₃H₄N₂)(H₂O)₂]⁺ + C₃H₄N₂ ⇌ [Ag(C₃H₄N₂)₂]⁺ + 2 H₂O.", "ωB97M-V": 6.0, "PBE0-D3(BJ)": 6.8, "r²SCAN-D4": 6.1, "CCSD(T)": 7.8}], "agreement": {"margin": 0.5, "all methods": {"on_each_member's_sign": {"agree": 2, "disagree": 0}, "on_each_pair's_order": {"agree": 1, "disagree": 0}}, "PBE0-D3(BJ) against ωB97M-V": {"on_each_member's_sign": {"agree": 2, "disagree": 0}, "on_each_pair's_order": {"agree": 1, "disagree": 0}, "mean_difference": 1.25, "mean_absolute_difference_as_percent_of_the_mean_size": 32.5, "mean_absolute_difference_in_changes_between_members_as_percent_of_their_mean_size": 20.9}, "r²SCAN-D4 against ωB97M-V": {"on_each_member's_sign": {"agree": 2, "disagree": 0}, "on_each_pair's_order": {"agree": 1, "disagree": 0}, "mean_difference": 0.8, "mean_absolute_difference_as_percent_of_the_mean_size": 20.8, "mean_absolute_difference_in_changes_between_members_as_percent_of_their_mean_size": 32.6}}}, {"quantity": "log₁₀ K of binding, with no outer waters", "methods_and_checks": ["Single points in def2-TZVPD and SMD water, with any CCSD(T) in a local approximation (DLPNO) and near its basis limit, on B3LYP-D4's structures and vibrations of the lowest forms that a learned potential proposed, at 25 °C. Each species' form was chosen by ωB97M-V, allowing for outer waters, and so needn't be its lowest without them, or in another method. Against 553 binding constants that were measured, or follow from measured constants, ωB97M-V's values with no outer waters were 9.3 powers of ten off on average (185% of their mean size), with a mean error of +9.3. The other methods' average misses were: PBE0-D3(BJ) 10.0, r²SCAN-D4 10.1, LC-ωPBE-D3(BJ) 10.4, CCSD(T) 9.1 (on 188). Between like-charged cases that differ only in the ion or the ligand, the 2741 changes were off by 121% of their measured mean size, and 93% of the 1754 of a power of ten or more had the right sign. Within one oxidation state, the 2708 changes were off by 120% of their measured mean size, and 93% of the 1736 of a power of ten or more had the right sign. The check of ωB97M-V, whose marks were 2 powers of ten, 50% and 85%, was missed."], "members": [{"member": "n = 1", "note": "[Ag(H₂O)₅]⁺ + C₃H₄N₂ ⇌ [Ag(C₃H₄N₂)(H₂O)₂]⁺ + 3 H₂O. Its record lists a doubt.", "ωB97M-V": 5.5, "PBE0-D3(BJ)": 7.2, "r²SCAN-D4": 6.2, "LC-ωPBE-D3(BJ)": 7.9, "CCSD(T)": 8.0}, {"member": "n = 2", "note": "[Ag(C₃H₄N₂)(H₂O)₂]⁺ + C₃H₄N₂ ⇌ [Ag(C₃H₄N₂)₂]⁺ + 2 H₂O.", "ωB97M-V": 6.4, "PBE0-D3(BJ)": 7.8, "r²SCAN-D4": 7.4, "LC-ωPBE-D3(BJ)": 8.2, "CCSD(T)": 8.1}], "agreement": {"margin": 0.5, "all methods": {"on_each_member's_sign": {"agree": 2, "disagree": 0}, "on_each_pair's_order": {"agree": 0, "disagree": 0, "too_close_to_tell": 1}}, "PBE0-D3(BJ) against ωB97M-V": {"on_each_member's_sign": {"agree": 2, "disagree": 0}, "on_each_pair's_order": {"agree": 1, "disagree": 0}, "mean_difference": 1.55, "mean_absolute_difference_as_percent_of_the_mean_size": 26.1, "mean_absolute_difference_in_changes_between_members_as_percent_of_their_mean_size": 33.3}, "r²SCAN-D4 against ωB97M-V": {"on_each_member's_sign": {"agree": 2, "disagree": 0}, "on_each_pair's_order": {"agree": 1, "disagree": 0}, "mean_difference": 0.85, "mean_absolute_difference_as_percent_of_the_mean_size": 14.3, "mean_absolute_difference_in_changes_between_members_as_percent_of_their_mean_size": 33.3}, "LC-ωPBE-D3(BJ) against ωB97M-V": {"on_each_member's_sign": {"agree": 2, "disagree": 0}, "on_each_pair's_order": {"agree": 0, "disagree": 0, "too_close_to_tell": 1}, "mean_difference": 2.1, "mean_absolute_difference_as_percent_of_the_mean_size": 35.3, "mean_absolute_difference_in_changes_between_members_as_percent_of_their_mean_size": 66.7}, "CCSD(T) against ωB97M-V": {"on_each_member's_sign": {"agree": 2, "disagree": 0}, "on_each_pair's_order": {"agree": 0, "disagree": 0, "too_close_to_tell": 1}, "mean_difference": 2.1, "mean_absolute_difference_as_percent_of_the_mean_size": 35.3, "mean_absolute_difference_in_changes_between_members_as_percent_of_their_mean_size": 88.9}}}, {"quantity": "the product's shortest bond from the centre to that ligand, in Å", "methods_and_checks": ["B3LYP-D4 in C-PCM water, with no outer waters. Each species' form was chosen by ωB97M-V, allowing for outer waters, and so needn't be its lowest without them, or in another method."], "members": [{"member": "n = 1", "note": "In [Ag(C₃H₄N₂)(H₂O)₂]⁺.", "B3LYP-D4": 2.122}, {"member": "n = 2", "note": "In [Ag(C₃H₄N₂)₂]⁺.", "B3LYP-D4": 2.095}]}]}